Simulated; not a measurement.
{"material": "amorphous Sb₂₀Te₄₃Se₃₇", "family": "infrared chalcogenide glasses", "design": {"base": "Te", "second": "Sb", "second_percent": 20, "third": "Se", "third_percent": 37, "fourth": null, "fourth_percent": 0}, "nominal_atomic_percent": {"Sb": 20.0, "Se": 37.0, "Te": 43.0}, "method": "One cell of this glass, which learned potentials quenched from the melt and DFT then relaxed. One cell's values scatter about the glass's. The melts were cooled under a load, which was chosen to bring six trial glasses near their measured densities. So fast a quench leaves more disorder than a real glass has, and the composition may really crystallise or unmix. VASP then calculated the cells in r²SCAN+rVV10 at one k-point, without spin. A cell counts as relaxed if no force is over 0.15 eV/Å. A learned potential proposes how the ions follow a strain or a field, and directions in which it slides are pinned. That can leave one cell's modulus a fifth too high. The moduli are Voigt's averages, an upper bound. Neighbours are counted within 0.4 Å of the sum of their covalent radii but not across four-membered rings, and their means are over the atoms. The mean bond length averages each kind of bond's median. The formation energy is from the elements' crystals and molecules, whose runs had their own cutoff and k-meshes, with no correction. The electrons' responses are plain r²SCAN's. The spectrum is of independent electrons on a finer mesh, with the empty bands raised by HSE06's shift. Tauc's line is fitted where α is 100,000 to 400,000 per cm. The index is at 1550 nm, from that spectrum alone. The index leaves out the defects' absorption, below the Tauc gap or under 0.25 eV in r²SCAN. A nearly gapless cell's index can be a fifth from the others'.", "check_against_measurements": {"summary": "Against measurements on chalcogenide films and glasses, this method's mean error, and its root-mean-square error in a change, were: density 3% low and 4% (32 cases, and 1 with no value); Young's modulus 14% low and 20% (32 cases); index 7% high and 11% (18 cases); dielectric constant κ 4% high and 24% (8 cases, and 2 with no value); Tauc gap 22% low and 29% (27 cases). Over amorphous materials of all sorts, they were 1% high and 2% for 50 bond lengths, and 1% high and 13% for 53 coordination numbers. Between like materials the Tauc gap did no better than predicting no change. There were too few cases to judge dielectric constant κ. No formation energy or thermal conductivity was compared.", "properties": {"density": {"bar": "met", "least_change_taken_as_resolved": "10%"}, "Young's modulus": {"bar": "missed, with an error in a change of 20%, against a bar of 13% and 44% for predicting no change", "least_change_taken_as_resolved": "22%"}, "refractive index": {"bar": "missed, with an error in a change of 11%, against a bar of 3.5% and 22% for predicting no change", "least_change_taken_as_resolved": "13%"}, "mean bond length": {"bar": "missed, with an error in a change of 2.7% among films, against a bar of 2% and 22% for predicting no change", "least_change_taken_as_resolved": "4%"}, "mean coordination number": {"bar": "missed, with an error in a change of 13% (15% among films), against a bar of 10% and 69% for predicting no change", "least_change_taken_as_resolved": "17%"}}, "failed": {"Tauc gap, between like materials": "an error in a change of 29%, against a bar of 9% and 24% for predicting no change"}}, "atoms_in_the_cell": {"Sb": 20, "Se": 37, "Te": 43}, "density_g_per_cm3": 5.487, "youngs_modulus_gpa": 20.937, "mean_coordination": 2.46, "mean_bond_length_angstrom": 2.719, "formation_energy_ev_per_atom": -0.025, "bulk_modulus_gpa": 15.434, "shear_modulus_gpa": 8.218, "failures": [], "structure_from_the_learned_potential": {"cubic_cell_side_angstrom": 14.709, "positions_angstrom": {"Sb": [[9.507, 5.23, 6.407], [10.114, 0.318, 2.777], [4.362, 9.178, 1.576], [12.306, 3.88, 2.985], [11.23, 9.363, 5.64], [8.897, 10.383, 8.275], [12.873, 14.535, 10.367], [10.073, 4.499, 10.736], [12.598, 8.717, 12.109], [9.68, 6.507, 13.914], [13.142, 12.224, 3.637], [7.137, 1.376, 0.895], [7.297, 1.742, 5.034], [3.129, 6.587, 4.395], [0.061, 6.532, 2.102], [10.965, 9.796, 0.739], [0.408, 10.225, 0.89], [10.762, 2.836, 14.162], [10.589, 1.251, 7.181], [9.022, 6.878, 3.092]], "Se": [[12.343, 2.493, 10.527], [5.197, 3.572, 3.186], [10.234, 2.965, 5.225], [5.353, 11.547, 2.513], [0.649, 8.386, 11.195], [8.389, 6.589, 11.041], [9.61, 0.465, 0.183], [8.693, 3.151, 12.609], [10.473, 11.709, 6.686], [11.486, 7.292, 0.963], [10.218, 8.148, 7.707], [4.291, 4.298, 5.231], [14.597, 12.989, 1.693], [11.862, 5.472, 8.189], [7.233, 3.319, 7.359], [8.804, 2.32, 8.81], [2.042, 9.24, 2.879], [14.429, 4.3, 4.88], [11.139, 6.432, 4.58], [11.685, 5.417, 12.606], [1.241, 2.737, 4.013], [2.394, 5.293, 2.225], [7.456, 14.435, 2.884], [0.464, 7.643, 14.518], [13.752, 4.472, 0.885], [8.698, 14.481, 6.088], [10.486, 13.79, 9.595], [5.326, 7.666, 3.522], [12.202, 10.412, 10.222], [9.777, 3.981, 1.53], [10.699, 12.534, 2.67], [12.837, 10.724, 13.846], [12.233, 14.513, 12.908], [7.49, 5.655, 4.747], [13.04, 0.401, 4.614], [13.018, 9.672, 2.673], [9.907, 8.929, 12.846]], "Te": [[5.924, 5.382, 14.349], [6.187, 5.359, 10.513], [13.402, 13.064, 7.477], [3.178, 10.898, 13.937], [4.662, 0.583, 5.612], [6.904, 13.322, 8.52], [6.461, 9.003, 12.369], [3.387, 3.619, 9.027], [13.803, 10.019, 7.536], [13.176, 3.324, 8.214], [5.202, 1.479, 9.119], [1.161, 4.532, 12.503], [3.613, 14.66, 10.866], [14.58, 7.228, 7.272], [3.724, 8.463, 12.171], [5.256, 12.33, 10.539], [0.234, 6.08, 10.267], [7.512, 12.036, 14.608], [14.42, 11.868, 11.433], [8.759, 9.661, 3.969], [2.538, 7.48, 7.878], [1.651, 11.164, 9.558], [14.443, 1.019, 13.337], [1.457, 2.444, 10.7], [3.175, 9.986, 6.762], [6.986, 9.64, 6.286], [3.265, 12.726, 1.63], [1.465, 13.473, 13.231], [13.192, 1.255, 2.17], [5.631, 12.678, 6.029], [3.395, 6.618, 14.489], [0.863, 0.601, 5.307], [6.115, 14.263, 13.706], [6.142, 6.601, 8.064], [0.828, 10.333, 5.315], [8.701, 14.502, 11.402], [9.13, 11.91, 12.289], [2.814, 2.363, 0.046], [7.002, 8.322, 0.308], [5.567, 9.186, 9.002], [1.343, 13.593, 8.214], [4.053, 1.293, 2.4], [4.95, 2.874, 13.16]]}}, "structure_relaxed_by_dft": {"cubic_cell_side_angstrom": 14.86, "positions_angstrom": {"Sb": [[9.58, 5.307, 6.545], [10.236, 0.359, 2.779], [4.399, 9.389, 1.648], [12.564, 3.993, 2.945], [11.299, 9.463, 5.716], [8.999, 10.518, 8.421], [13.091, 14.832, 10.445], [10.047, 4.709, 10.903], [12.618, 8.877, 12.485], [9.859, 6.493, 14.373], [13.358, 12.482, 3.659], [7.131, 1.329, 0.808], [7.458, 1.823, 5.086], [3.324, 6.686, 4.367], [0.151, 6.629, 2.115], [11.138, 9.907, 0.963], [0.408, 10.361, 1.026], [10.865, 2.834, 14.211], [10.707, 1.32, 7.23], [9.158, 7.044, 3.264]], "Se": [[12.398, 2.652, 10.675], [5.328, 3.515, 3.134], [10.375, 3.076, 5.286], [5.448, 11.656, 2.521], [0.579, 8.156, 10.969], [8.343, 6.745, 11.337], [9.702, 0.52, 0.182], [8.791, 3.148, 12.669], [10.448, 11.839, 6.753], [11.724, 7.39, 1.129], [10.239, 8.273, 7.786], [4.396, 4.33, 5.126], [14.724, 13.249, 1.652], [12.046, 5.745, 8.477], [7.466, 3.422, 7.425], [8.94, 2.35, 8.916], [2.103, 9.281, 3.058], [14.675, 4.298, 4.782], [11.25, 6.58, 4.75], [11.716, 5.549, 12.785], [1.333, 2.697, 3.957], [2.506, 5.402, 2.197], [7.516, 14.658, 2.899], [0.501, 7.859, 14.712], [14.002, 4.575, 0.84], [8.833, 14.686, 6.095], [10.758, 13.935, 9.665], [5.495, 7.713, 3.381], [12.323, 10.509, 10.481], [9.95, 4.149, 1.355], [10.878, 12.735, 2.73], [12.959, 10.902, 14.177], [12.526, 14.765, 12.994], [7.607, 5.774, 4.888], [13.209, 0.431, 4.649], [13.161, 9.821, 2.85], [10.03, 9.002, 13.181]], "Te": [[5.861, 5.469, 14.433], [6.184, 5.519, 10.71], [13.353, 13.004, 7.544], [3.079, 11.182, 14.275], [4.81, 0.568, 5.92], [7.074, 13.372, 8.584], [6.288, 9.206, 12.515], [3.236, 3.345, 8.64], [13.901, 9.951, 7.54], [13.035, 3.447, 8.315], [5.145, 1.31, 8.678], [2.011, 4.489, 12.303], [3.602, 14.666, 10.768], [14.704, 7.1, 7.11], [3.533, 8.781, 12.387], [5.329, 12.324, 10.511], [14.811, 5.78, 10.799], [7.788, 12.208, 14.738], [14.362, 12.014, 11.488], [8.843, 9.829, 4.049], [2.366, 7.418, 8.021], [1.584, 11.384, 9.727], [14.736, 1.066, 13.582], [1.527, 2.308, 10.605], [3.154, 9.94, 7.01], [7.001, 9.775, 6.443], [3.195, 12.833, 2.017], [1.671, 13.736, 13.012], [13.347, 1.302, 2.212], [5.804, 12.525, 6.153], [3.331, 6.725, 14.6], [0.911, 0.611, 5.323], [6.186, 14.231, 13.826], [6.149, 6.544, 8.167], [0.841, 10.447, 5.43], [8.827, 14.532, 11.329], [9.293, 11.974, 12.359], [2.739, 2.412, 0.185], [6.868, 8.369, 0.227], [5.501, 9.188, 9.018], [1.185, 13.654, 8.206], [4.159, 1.217, 2.339], [4.82, 2.899, 13.341]]}}, "run_times": ["melt and quench on a learned NEP in LAMMPS, and an anneal on PET-MAD-S 1.6, 6 runs (100 atoms): 1,165 to 1,228 s each on 4 vCPUs (AMD EPYC).", "r²SCAN+rVV10 relaxation in VASP, 6 runs (100 atoms): 920 to 3,377 s each on 16 vCPUs (AMD EPYC).", "r²SCAN response to a field in VASP (100 atoms): 6,304 s on 16 vCPUs (AMD EPYC).", "r²SCAN+rVV10 elastic constants in VASP, 6 runs (100 atoms): 857 to 2,534 s each on 16 vCPUs (AMD EPYC).", "HSE06 levels in VASP, 4 runs (100 atoms): 189 to 239 s each on 16 vCPUs (AMD EPYC, Intel Xeon).", "r²SCAN optical spectrum in VASP, 4 runs (100 atoms): 551 to 1,026 s each on 16 vCPUs (AMD EPYC).", "r²SCAN response to a field in VASP, with no result, 3 runs: 135 to 8,596 s each on 16 vCPUs (AMD EPYC)."]}